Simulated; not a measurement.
{"series": "Ir(EtCp)(chd)* → Ir(chd)* + (EtCp)* (EtCp is ethylcyclopentadienyl, C7H9) (chd is 1,3-cyclohexadiene, C6H8), on the clean faces of conductors", "what_changes": "the face", "about": "These values are gathered from the members' own records, and the series may have further members that aren't given here. A pair of members is compared in the methods that have both. The methods disagree on it if two put it in opposite orders, each by more than any stated margin, and it's otherwise too close to tell if one is within that margin. Signs are counted likewise. A percentage is null where the mean size is within the margin. Agreement between methods doesn't show that they're right.", "quantities": [{"quantity": "the reaction's energy, in eV", "methods_and_checks": ["Plane-wave PAW DFT. rev-vdW-DF2 made the structures and vibrations, from starts that learned potentials proposed, and r²SCAN+rVV10, optB88-vdW and RPBE are single points on those structures. optB88-vdW is close kin to rev-vdW-DF2, so their agreement shows little, and RPBE has no dispersion, so it binds large fragments too weakly. A star marks what is adsorbed. Each fragment is alone in its cell on a clean face, where a film that grows is crowded and rough. Energies are electronic, with no zero-point energy unless they say so. Against 9 binding energies of H, O and small molecules on Ru, Rh and Ir, derived from measurements, the mean absolute error was 0.33 eV (29% of the mean size) in rev-vdW-DF2, 0.49 (43%) in r²SCAN+rVV10, 0.33 (29%) in optB88-vdW and 0.29 (25%) in RPBE. In rev-vdW-DF2, all of them were too strong. RPBE's error is mostly that of NH₃ and two alkanes, which it binds too weakly or not at all. In rev-vdW-DF2, 7 differences between them of over 0.2 eV (0.61 on average) were 25% off, and 100% had the right sign. So rev-vdW-DF2 missed our pass mark (0.2 eV and 25%, with differences under 50% off and 85% right in sign). Trends between faces are barely tested. No measured case had a halogen, a precursor or a large ligand, or was on Mo or a compound. In all 26 whole reactions that were checked against tabulated enthalpies (of metal halides, carbonyls and RuO₄), all four methods put the way from the gaseous precursor to the film too far uphill, by a mean 1.6 to 1.9 eV a molecule (47% to 57% of the mean size). Their spread doesn't show this error, and how it's shared among the steps is unknown."], "members": [{"member": "Ir(100)", "note": "Ir(EtCp)(chd)* is taken as it lands from the gas, with no full bond from its Ir to the slab. A form with one may be much lower, and may be the one in which it lands on another face. ", "rev-vdW-DF2": -4.15, "r²SCAN+rVV10": -4.49, "optB88-vdW": -4.03, "RPBE": -3.46}, {"member": "Ir(111)", "note": "Ir(EtCp)(chd)* is taken as it lands from the gas, with no full bond from its Ir to the slab. A form with one may be much lower, and may be the one in which it lands on another face.", "rev-vdW-DF2": -2.9, "r²SCAN+rVV10": -3.12, "optB88-vdW": -2.75, "RPBE": -2.21}, {"member": "Ir(211)", "note": "Ir(EtCp)(chd)* has a ring that lies on the slab, and holds its Ir by only one carbon, so it's well on the way to splitting.", "rev-vdW-DF2": -1.4, "r²SCAN+rVV10": -1.47, "optB88-vdW": -1.41, "RPBE": -1.57}], "agreement": {"margin": 0.05, "all methods but RPBE": {"on_each_member's_sign": {"agree": 3, "disagree": 0}, "on_each_pair's_order": {"agree": 3, "disagree": 0}}, "all methods": {"on_each_member's_sign": {"agree": 3, "disagree": 0}, "on_each_pair's_order": {"agree": 3, "disagree": 0}}, "r²SCAN+rVV10 against rev-vdW-DF2": {"on_each_member's_sign": {"agree": 3, "disagree": 0}, "on_each_pair's_order": {"agree": 3, "disagree": 0}, "mean_difference": -0.21, "mean_absolute_difference_as_percent_of_the_mean_size": 7.5, "mean_absolute_difference_in_changes_between_members_as_percent_of_their_mean_size": 9.8}, "optB88-vdW against rev-vdW-DF2": {"on_each_member's_sign": {"agree": 3, "disagree": 0}, "on_each_pair's_order": {"agree": 3, "disagree": 0}, "mean_difference": 0.0867, "mean_absolute_difference_as_percent_of_the_mean_size": 3.3, "mean_absolute_difference_in_changes_between_members_as_percent_of_their_mean_size": 5.8}, "RPBE against rev-vdW-DF2": {"on_each_member's_sign": {"agree": 3, "disagree": 0}, "on_each_pair's_order": {"agree": 3, "disagree": 0}, "mean_difference": 0.403, "mean_absolute_difference_as_percent_of_the_mean_size": 18.3, "mean_absolute_difference_in_changes_between_members_as_percent_of_their_mean_size": 31.3}}}, {"quantity": "the barrier, as the rise from the reactants to the highest of them, the top and the products, in eV", "methods_and_checks": ["Plane-wave PAW DFT. rev-vdW-DF2 made the structures and vibrations, from starts that learned potentials proposed, and r²SCAN+rVV10, optB88-vdW and RPBE are single points on those structures. optB88-vdW is close kin to rev-vdW-DF2, so their agreement shows little, and RPBE has no dispersion, so it binds large fragments too weakly. A star marks what is adsorbed. Each fragment is alone in its cell on a clean face, where a film that grows is crowded and rough. Energies are electronic, with no zero-point energy unless they say so. Against 15 barriers of small molecules on Ru, Rh, Ir and NiAl, derived from measurements (three are those of functionals that match molecular beams, one of them RPBE), the mean absolute error was 0.41 eV (46% of the mean size) in rev-vdW-DF2, 0.50 (55%) in r²SCAN+rVV10, 0.35 (39%) in optB88-vdW and 0.16 (18%) in RPBE. On average rev-vdW-DF2 put the 7 from the gas 0.56 eV (77%) too low, the 5 splittings on the surface 0.29 eV (31%) too low and the 3 recombinations 0.28 eV (22%) too high. In rev-vdW-DF2, 29 differences between them of over 0.2 eV (0.87 on average) were 58% off, and 86% had the right sign. So rev-vdW-DF2 missed our pass mark (0.2 eV and 25%, with differences under 50% off and 85% right in sign). RPBE met it. Trends between faces are barely tested. No measured case had a halogen, a precursor or a large ligand, or was on Mo or a silicide. In all 26 whole reactions that were checked against tabulated enthalpies (of metal halides, carbonyls and RuO₄), all four methods put the way from the gaseous precursor to the film too far uphill, by a mean 1.6 to 1.9 eV a molecule (47% to 57% of the mean size). Their spread doesn't show this error, and how it's shared among the steps is unknown."], "members": [{"member": "Ir(100)", "note": "On the lowest proposed path DFT couldn't converge this step's saddle, so the barrier is only an estimate, which may be too high or too low. Ir(EtCp)(chd)* is taken as it lands from the gas, with no full bond from its Ir to the slab. A form with one may be much lower, and may be the one in which it lands on another face. ", "r²SCAN+rVV10": 0.1, "optB88-vdW": 0.26, "RPBE": 0.49}, {"member": "Ir(111)", "note": "The saddle's mode hardly changes the reacting Ir–C distance, so it's mainly another motion, such as a turn, a slide or an approach to the slab. Ir(EtCp)(chd)* is taken as it lands from the gas, with no full bond from its Ir to the slab. A form with one may be much lower, and may be the one in which it lands on another face.", "rev-vdW-DF2": 0.42, "r²SCAN+rVV10": 0.38, "optB88-vdW": 0.55, "RPBE": 1.06}, {"member": "Ir(211)", "note": "Ir(EtCp)(chd)* has a ring that lies on the slab, and holds its Ir by only one carbon, so it's well on the way to splitting.", "rev-vdW-DF2": 0.11, "r²SCAN+rVV10": 0.11, "optB88-vdW": 0.11, "RPBE": 0.08}]}]}